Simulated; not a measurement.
{"material": "amorphous Al₆₈Mg₂₃Si₉ oxide", "family": "silicate glasses and oxynitrides", "design": {"base": "Al", "second": "Mg", "second_percent": 23, "third": "Si", "third_percent": 9, "fourth": null, "fourth_percent": 0, "nitrogen": 0}, "nominal_atomic_percent": {"Al": 27.98, "Mg": 9.47, "O": 58.85, "Si": 3.7}, "method": "One cell of this glass, which learned potentials quenched from the melt and DFT then relaxed. One cell's values scatter about the glass's. Springs kept the hot anions from pairing. So fast a quench leaves more disorder than a real glass has, and the composition may really crystallise or unmix. VASP then calculated the cells in r²SCAN+rVV10 at one k-point, without spin. A learned potential proposes how the ions follow a strain or a field, and directions in which it slides are pinned. That can leave one cell's modulus a fifth too high. The moduli are Voigt's averages, an upper bound. Neighbours are counted within 1.32 times the cation's usual distance to its three nearest anions, and their means are over the cations. The mean bond length averages each kind of bond's median. The formation energy is from the elements' crystals and molecules, with no correction. The electrons' responses are plain r²SCAN's. The spectrum is of independent electrons on a finer mesh, with the empty bands raised by HSE06's shift. Tauc's line is fitted where α is 30,000 to 200,000 per cm, and no gap is given where it ends well below the cells' lowest transitions. The index is at 633 nm, from ε∞ in a finite field, with that spectrum's dispersion.", "check_against_measurements": {"summary": "Against measurements on dense films and bulk glasses of oxides and oxynitrides, this method's mean error, and its root-mean-square error in a change, were: density 1% low and 5% (45 cases); Young's modulus 18% low and 21% (29 cases); index 1% high and 3% (34 cases); dielectric constant κ 3% low and 37% (76 cases); Tauc gap 13% low and 23% (31 cases, and 1 with no value). Over amorphous materials of all sorts, they were 1% high and 2% for 50 bond lengths, and 1% high and 13% for 53 coordination numbers. No formation energy or thermal conductivity was compared.", "properties": {"density": {"bar": "met", "least_change_taken_as_resolved": "12%"}, "Young's modulus": {"bar": "missed, with an error in a change of 21% (23% among films), against a bar of 11% and 64% for predicting no change", "least_change_taken_as_resolved": "26%"}, "refractive index": {"bar": "missed, with an error in a change of 4.1% among films, against a bar of 3.5% and 19% for predicting no change", "least_change_taken_as_resolved": "7%"}, "dielectric constant κ": {"bar": "missed, with an error in a change of 37% (45% among films), against a bar of 15% and 90% for predicting no change", "least_change_taken_as_resolved": "45%"}, "Tauc gap": {"bar": "missed, with an error in a change of 23%, against a bar of 9% and 39% for predicting no change", "least_change_taken_as_resolved": "26%"}, "mean bond length": {"bar": "missed, with an error in a change of 2.7% among films, against a bar of 2% and 22% for predicting no change", "least_change_taken_as_resolved": "4%"}, "mean coordination number": {"bar": "missed, with an error in a change of 13% (15% among films), against a bar of 10% and 69% for predicting no change", "least_change_taken_as_resolved": "17%"}}}, "atoms_in_the_cell": {"Al": 28, "Mg": 10, "O": 60, "Si": 4}, "density_g_per_cm3": 2.967, "youngs_modulus_gpa": 116.683, "mean_coordination": 4.31, "mean_bond_length_angstrom": 1.827, "formation_energy_ev_per_atom": -3.145, "static_dielectric_constant": 7.942, "refractive_index": 1.647, "tauc_gap_ev": 5.348, "bulk_modulus_gpa": 74.69, "shear_modulus_gpa": 47.064, "electronic_dielectric_constant": 2.67, "hse06_gap_between_levels_at_gamma_ev": 5.224, "failures": [], "structure_from_the_learned_potential": {"cubic_cell_side_angstrom": 10.525, "positions_angstrom": {"Al": [[3.5, 9.151, 3.826], [5.091, 10.179, 6.31], [5.185, 2.236, 7.047], [0.463, 7.877, 2.954], [9.179, 6.008, 1.268], [10.364, 2.822, 5.198], [2.711, 7.388, 6.793], [6.644, 8.403, 4.466], [3.857, 4.194, 3.04], [5.733, 7.479, 7.686], [2.189, 6.309, 4.605], [6.683, 9.304, 10.036], [5.616, 1.937, 10.234], [4.596, 5.07, 8.045], [0.448, 9.306, 8.132], [5.604, 7.443, 1.959], [9.187, 0.532, 10.062], [3.115, 8.74, 1.149], [3.358, 1.355, 1.99], [7.862, 2.738, 8.769], [8.561, 7.255, 8.961], [1.471, 0.782, 0.003], [7.026, 5.233, 3.459], [7.997, 6.262, 6.046], [3.599, 5.708, 0.551], [3.347, 2.924, 9.719], [7.479, 3.137, 5.806], [8.629, 9.238, 1.933]], "Mg": [[0.125, 3.581, 10.102], [1.182, 6.863, 9.513], [9.126, 2.056, 2.264], [2.342, 4.091, 6.18], [6.628, 5.188, 10.361], [0.826, 0.052, 3.107], [8.196, 0.361, 6.733], [0.931, 4.519, 2.506], [5.91, 10.397, 1.898], [3.189, 9.737, 8.561]], "O": [[9.578, 2.029, 0.368], [9.787, 9.469, 6.79], [1.78, 6.004, 6.277], [6.133, 0.365, 10.5], [1.728, 2.372, 9.737], [4.144, 6.608, 7.36], [0.766, 5.15, 8.666], [2.845, 4.587, 1.704], [6.811, 3.196, 7.411], [7.006, 8.959, 2.65], [5.993, 2.493, 5.101], [4.715, 9.042, 7.589], [5.27, 5.89, 1.094], [2.795, 10.075, 10.419], [2.716, 7.185, 0.224], [3.994, 7.868, 2.581], [6.096, 5.841, 8.549], [0.077, 5.097, 0.859], [8.858, 6.008, 7.589], [4.119, 3.759, 6.986], [5.501, 8.511, 0.53], [2.988, 4.761, 4.387], [0.034, 9.029, 4.253], [5.135, 9.391, 4.734], [6.622, 1.62, 2.61], [6.343, 6.825, 3.532], [7.606, 4.785, 5.12], [6.806, 3.204, 10.117], [6.618, 7.357, 6.112], [8.187, 6.363, 10.401], [4.024, 2.375, 3.313], [4.008, 10.309, 2.358], [4.579, 2.011, 8.785], [3.883, 1.027, 6.302], [2.871, 7.907, 5.051], [1.761, 10.522, 7.274], [8.317, 9.611, 0.218], [8.32, 1.043, 8.631], [10.125, 7.96, 9.047], [6.286, 0.716, 6.892], [1.698, 8.934, 2.293], [0.254, 10.466, 9.55], [7.127, 8.308, 8.633], [9.53, 7.673, 1.97], [1.653, 1.25, 1.723], [9.162, 7.194, 5.193], [9.305, 3.675, 8.606], [1.472, 2.21, 5.754], [2.337, 0.008, 4.522], [9.492, 0.126, 2.434], [7.957, 9.499, 5.112], [1.928, 8.212, 8.118], [0.995, 6.302, 3.373], [8.161, 4.978, 2.229], [10.387, 4.244, 6.243], [8.838, 2.043, 5.664], [3.723, 4.657, 9.589], [5.655, 4.121, 3.16], [4.168, 2.289, 0.696], [10.421, 3.045, 3.472]], "Si": [[9.407, 8.777, 5.351], [5.677, 2.487, 3.535], [10.056, 4.816, 7.713], [2.282, 0.79, 5.958]]}}, "structure_relaxed_by_dft": {"cubic_cell_side_angstrom": 10.504, "positions_angstrom": {"Al": [[3.499, 9.139, 3.827], [5.096, 10.161, 6.3], [5.181, 2.236, 7.033], [0.457, 7.863, 2.942], [9.16, 5.995, 1.268], [10.347, 2.816, 5.192], [2.702, 7.373, 6.781], [6.628, 8.377, 4.457], [3.851, 4.185, 3.023], [5.725, 7.459, 7.666], [2.191, 6.298, 4.595], [6.667, 9.289, 10.0], [5.601, 1.938, 10.226], [4.594, 5.061, 8.025], [0.451, 9.293, 8.119], [5.585, 7.423, 1.955], [9.167, 0.531, 10.05], [3.103, 8.73, 1.15], [3.341, 1.352, 1.988], [7.853, 2.734, 8.76], [8.547, 7.241, 8.944], [1.466, 0.783, 0.001], [7.007, 5.214, 3.447], [7.984, 6.237, 6.03], [3.587, 5.694, 0.544], [3.335, 2.923, 9.692], [7.468, 3.123, 5.797], [8.602, 9.219, 1.931]], "Mg": [[0.129, 3.579, 10.083], [1.185, 6.861, 9.499], [9.121, 2.055, 2.256], [2.346, 4.081, 6.169], [6.615, 5.175, 10.342], [0.814, 0.055, 3.095], [8.184, 0.352, 6.725], [0.921, 4.51, 2.504], [5.89, 10.358, 1.888], [3.193, 9.718, 8.548]], "O": [[9.553, 2.037, 0.362], [9.772, 9.448, 6.777], [1.774, 5.989, 6.264], [6.111, 0.362, 10.478], [1.719, 2.368, 9.71], [4.136, 6.598, 7.347], [0.779, 5.144, 8.653], [2.829, 4.572, 1.691], [6.804, 3.194, 7.401], [6.988, 8.934, 2.651], [5.973, 2.487, 5.103], [4.717, 9.025, 7.579], [5.255, 5.867, 1.1], [2.795, 10.064, 10.401], [2.721, 7.179, 0.217], [3.98, 7.857, 2.58], [6.093, 5.832, 8.533], [0.083, 5.094, 0.855], [8.844, 6.005, 7.574], [4.119, 3.753, 6.964], [5.5, 8.485, 0.526], [2.989, 4.752, 4.375], [0.034, 9.017, 4.239], [5.126, 9.372, 4.727], [6.586, 1.595, 2.607], [6.324, 6.803, 3.524], [7.597, 4.764, 5.102], [6.795, 3.198, 10.106], [6.606, 7.333, 6.092], [8.172, 6.345, 10.38], [3.994, 2.365, 3.318], [3.991, 10.285, 2.349], [4.575, 2.017, 8.769], [3.884, 1.022, 6.292], [2.858, 7.899, 5.044], [1.753, 0.002, 7.263], [8.295, 9.591, 0.216], [8.314, 1.043, 8.613], [10.108, 7.948, 9.031], [6.284, 0.72, 6.886], [1.673, 8.92, 2.264], [0.252, 10.442, 9.538], [7.123, 8.295, 8.603], [9.498, 7.654, 1.972], [1.638, 1.253, 1.718], [9.14, 7.171, 5.169], [9.287, 3.68, 8.596], [1.476, 2.212, 5.743], [2.335, 0.009, 4.505], [9.466, 0.131, 2.423], [7.935, 9.478, 5.105], [1.931, 8.201, 8.107], [0.99, 6.29, 3.369], [8.151, 4.953, 2.225], [10.357, 4.236, 6.228], [8.826, 2.027, 5.652], [3.717, 4.652, 9.564], [5.644, 4.098, 3.15], [4.147, 2.286, 0.698], [10.405, 3.039, 3.465]], "Si": [[9.388, 8.757, 5.339], [5.649, 2.467, 3.539], [10.042, 4.815, 7.699], [2.283, 0.789, 5.945]]}}, "run_times": ["melt and quench on the learned potential PET-MAD-S 1.6 (with VASP's single points, to correct its pressure), 6 runs (99 to 102 atoms): 5,432 to 6,591 s each on 4 vCPUs (AMD EPYC).", "r²SCAN+rVV10 relaxation in VASP, 6 runs (99 to 102 atoms): 184 to 314 s each on 16 vCPUs (AMD EPYC).", "r²SCAN response to a field in VASP, 4 runs (99 to 102 atoms): 720 to 1,007 s each on 16 vCPUs (AMD EPYC).", "r²SCAN+rVV10 force constants in VASP, 4 runs (99 to 102 atoms): 341 to 611 s each on 16 vCPUs (AMD EPYC).", "r²SCAN+rVV10 elastic constants in VASP, 6 runs (99 to 102 atoms): 619 to 998 s each on 16 vCPUs (AMD EPYC).", "HSE06 levels in VASP, 4 runs (99 to 102 atoms): 85 to 143 s each on 16 vCPUs (AMD EPYC, Intel Xeon).", "r²SCAN optical spectrum in VASP, 4 runs (99 to 102 atoms): 300 to 594 s each on 16 vCPUs (AMD EPYC)."]}